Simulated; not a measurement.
{"formula": "TlLaP2S6", "space_group": "P2_1/c", "property": "band gap under pressure", "method": {"name": "r²SCAN+rVV10, from cells of slightly less and more volume with the shape and atoms relaxed, at 0 K", "program": "dft", "known_error": "In our tests of r²SCAN on nine mostly stiff crystals without moments, the gap's dE/d ln V was on average 1.0 eV from the measured one and its dE/dP 7 meV per GPa, though a soft crystal's error per GPa can be many times that."}, "notes": ["The slopes leave out spin–orbit coupling, which can change them.", "The remaining notes are on the crystal's structure and ground state.", "The gap in r²SCAN+rVV10 is typically 20 to 30% too narrow, by our tests."], "structure": {"cell": {"a": 11.961, "b": 7.489, "c": 11.422, "beta": 109.94}, "sites": [["Tl", "4e", 0.1295, 0.0934, 0.3757], ["La", "4e", 0.3501, 0.6069, 0.5966], ["P", "4e", 0.2074, 0.6209, 0.2672], ["P", "4e", 0.3247, 0.1022, 0.7533], ["S", "4e", 0.1124, 0.5263, 0.3677], ["S", "4e", 0.1258, 0.7065, 0.0916], ["S", "4e", 0.2174, 0.2121, 0.1426], ["S", "4e", 0.3266, 0.692, 0.8621], ["S", "4e", 0.4077, 0.1887, 0.9306], ["S", "4e", 0.4426, 0.5132, 0.1823]], "relaxed_in": "r²SCAN+rVV10", "starting_structure": "a calculated one from the Materials Project"}, "values": {"gap_slope_with_pressure_meV_per_GPa": -61.4, "gap_slope_with_log_volume_eV": 1.81, "least_direct_gap_slope_with_log_volume_eV": 1.83, "hydrostatic_bulk_modulus_GPa": 29.5}, "ground_state": {"method": "r²SCAN+rVV10", "program": "dft", "energy_above_hull_meV_per_atom": 0, "band_gap_eV": 2.82, "band_gap_with_spin_orbit_eV": 2.79, "magnetic_order": "none"}, "notes_on_the_results": {"notes": ["With 2% less and more volume (steps of 0.02 in ln V), and the shape and atoms relaxed, the pressure changes by +0.63 and −0.55 GPa, which is a bulk modulus of 29.5 GPa. Each 1% of volume changes a by 0.44%, b by 0.35% and c by 0.13%, and the angles too.", "The r²SCAN+rVV10 gap changes by −39 meV when squeezed and by +33 meV when stretched, so dE/d ln V is 1.81 eV and dE/dP is −61.4 meV per GPa.", "The least direct gap changes by −40 meV when squeezed and by +33 meV when stretched, so its dE/d ln V is 1.83 eV and its dE/dP is −61.9 meV per GPa."]}, "run_times": {"this_property": ["r²SCAN+rVV10 relaxation in a fixed cell, 9 runs (40 atoms, 48 k-points): from 23 s (3 steps) to 2.1 min (6 steps) on 16 vCPUs, summing to 7.7 min.", "r²SCAN+rVV10 single point with band energies, 3 runs (40 atoms, 12 k-points, bands at 34 k-points): 17 to 29 s each on 16 vCPUs (AMD EPYC), summing to 72 s.", "Together these used 2.4 vCPU-hours."]}}